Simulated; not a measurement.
{"formula": "MnAuBr6", "space_group": "C2/m", "property": "altermagnetism and spin splitting", "method": {"name": "r²SCAN+U+rVV10 (U = 1.7 eV on Mn)", "program": "dft", "known_error": "Its classing of a given order agreed with a second analysis for all 137 antiferromagnets in our tests, so it is as sure as the calculated order and structure."}, "notes": ["These values belong to the calculated collinear order, which may well not be the real one, and another order would have others.", "In the calculated order, spins are opposed in half of the Mn–Mn pairs at 5.84 Å and in all at 7.20 Å. The real crystal's pattern can be another.", "The values leave out spin–orbit coupling.", "The remaining notes are on the crystal's structure and ground state.", "In our tests on five chlorides and bromides, the gap in r²SCAN with a U was up to 1.5 eV too narrow.", "r²SCAN+U+rVV10 can choose the wrong magnetic order, or give one to a crystal that really has none."], "structure": {"cell": {"a": 8.202, "b": 8.302, "c": 7.197, "beta": 101.52}, "sites": [["Mn", "2a", 0, 0, 0], ["Au", "2c", 0, 0, 0.5], ["Br", "4i", 0.2878, 0, 0.9671], ["Br", "8j", 0.0754, 0.2085, 0.289]], "relaxed_in": "r²SCAN+U+rVV10 (U = 1.7 eV on Mn)", "starting_structure": "a calculated one from the Alexandria database"}, "values": {"is_altermagnet": false, "largest_spin_moment_within_a_sphere_μB": 4.0}, "ground_state": {"method": "r²SCAN+U+rVV10", "program": "dft", "energy_above_hull_meV_per_atom": 68, "magnetic_order": "antiferromagnetic"}, "notes_on_the_results": {"notes": ["It isn't an altermagnet, since a translation takes one spin's atoms to the other's, which makes the two spins' bands the same at every k-point. None of the orders that were searched is one."]}}